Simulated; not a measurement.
{"formula": "PdAuS2", "space_group": "R-3m", "property": "relaxed structure and formation energy", "method": {"name": "r²SCAN", "program": "dft", "known_error": "On compounds other than oxides and halides in our tests, it missed measured formation enthalpies by 0.06 eV per atom and volumes by 1.6% on average. Its competing phases and elements may have used any of our builds. Put on one zero, their energies agreed within 0.13 meV per atom in nine of ten, but about one magnetic run in fifty ended in another state."}, "notes": ["A learned potential took the relaxation's first steps, and DFT finished it. No distortion of lower symmetry was looked for, except any that an order of spins or orbitals brings, so the crystal may be unstable against one.", "The values with spin–orbit coupling rest on a further run, with no atom moved and the spins started along c. All the others leave it out.", "The hull is built from a list of measured and predicted phases of these elements, in the same method. Most of those were relaxed by a learned potential and then loosely by DFT, which in a few left the potential's cell as it was.", "In our tests the cohesive energies of 22 transition metals missed by 0.4 eV per atom on average, and a compound carries its elements' errors in proportion.", "The states at the Fermi level are averaged over about 0.1 eV.", "The formation energy is relative to fcc Pd (ferromagnetic in r²SCAN, unlike the real metal; the moments lower that metal by about 10 meV per Pd atom), fcc Au and orthorhombic S₈.", "Our list of phases has no other structure of this formula, so none was compared."], "caution": "Some of these results are doubtful; see the notes after them.", "structure": {"cell": {"a": 3.63, "c": 21.135}, "sites": [["Pd", "3a", 0, 0, 0], ["Au", "3b", 0, 0, 0.5], ["S", "6c", 0, 0, 0.392]], "relaxed_in": "r²SCAN", "before_relaxation": {"source": "a calculated one from the Alexandria database", "space_group": "R-3m", "cell": {"a": 3.686, "c": 21.152}, "sites": [["Pd", "3a", 0, 0, 0], ["Au", "3b", 0, 0, 0.5], ["S", "6c", 0, 0, 0.3908]]}}, "values": {"formation_energy_eV_per_atom": -0.204, "energy_above_hull_meV_per_atom": 93, "cohesive_energy_eV_per_atom": 3.56, "band_gap_eV": 0.0, "states_at_fermi_level_per_eV_per_atom": 0.56, "unenhanced_sommerfeld_coefficient_mJ_per_K2_per_mol_of_atoms": 1.32, "density_g_per_cm3": 7.59, "volume_Å3_per_atom": 20.1, "magnetic_order": "antiferromagnetic", "kind_of_order_is_decided_in_this_method": false, "net_moment_μB_per_formula_unit": 0.0, "formation_energy_with_spin_orbit_eV_per_atom": -0.198, "band_gap_with_spin_orbit_eV": 0.0, "states_at_fermi_level_with_spin_orbit_per_eV_per_atom": 0.57, "dimensions_of_bonding": 3, "is_polar": false, "nearest_neighbours_Å": {"Au–S": 2.28, "Pd–S": 2.43}, "neighbours": {"Pd": "6 S at 2.43 Å [PdS₆ octahedron, angles 84 to 96°]", "Au": "2 S at 2.28 Å (180° apart)", "S": "1 Au at 2.28 Å and 3 Pd at 2.43 Å"}, "shortest_distances_of_other_pairs_Å": {"Pd–Pd": 3.63, "Au–Au": 3.63}, "lowest_mixture_of_other_formulas": [{"formula": "AuS", "space_group": "C2/m", "share_of_atoms": 0.5, "formation_energy_eV_per_atom": -0.126, "structure_is_from": "our own calculations"}, {"formula": "PdS", "space_group": "P4_2/m", "share_of_atoms": 0.5, "formation_energy_eV_per_atom": -0.467, "structure_is_from": "the Materials Project"}], "energy_above_that_mixture_meV_per_atom": 93}, "notes_on_the_results": {"notes": ["Through its 6 S, Pd shares edges with 6 Pd. That count leaves out Au.", "The magnetic order is undecided, since the lowest states are too close to rank with confidence. Only some starts reach its moments, and DFT often gives such a metal moments that the real one lacks, so this one's may not be real."]}, "run_times": {"relaxation_and_ground_state": ["The learned potential PET-MAD, first guess at the structure, which DFT may not use (4 atoms): 19 s on 4 vCPUs (AMD EPYC).", "r²SCAN single point, 11 runs: from 5 s (4 atoms, 400 k-points, light settings) to 18 s (8 atoms, 100 k-points, spin-polarised, light settings) on 4 vCPUs, summing to 2.1 min.", "r²SCAN single point (8 atoms, 1,568 k-points, spin-polarised): 17 s on 16 vCPUs (Intel Xeon).", "r²SCAN relaxation (4 atoms, 500 k-points, 5 steps): 16 s on 4 vCPUs (Intel Xeon).", "r²SCAN relaxation, 3 runs (5 steps): from 10 s (4 atoms, 2,916 k-points) to 29 s (8 atoms, 1,568 k-points, spin-polarised) on 16 vCPUs (AMD EPYC), summing to 55 s.", "r²SCAN single point with band energies (8 atoms, 1,568 k-points, bands at 160 k-points, spin-polarised): 29 s on 16 vCPUs (Intel Xeon).", "r²SCAN single point with density of states (8 atoms, 128 k-points, 1,024-point k-mesh for the density of states, spin-polarised): 10 s on 16 vCPUs (AMD EPYC).", "r²SCAN+SOC single point with density of states (8 atoms, 128 k-points, 1,024-point k-mesh for the density of states): 22 s on 16 vCPUs (AMD EPYC).", "Together these used 46 vCPU-minutes."]}}